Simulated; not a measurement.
{"formula": "Sr3Zn2Ge4", "space_group": "C2/m", "property": "plasma frequency and Fermi velocity", "method": {"name": "r²SCAN", "program": "The DFT code and BoltzTraP2 26.3.1", "known_error": "In our tests on 28 metals, its plasma frequencies missed the measured ones by 13% in the median and were mostly too high, most of all in the magnets Fe and FeSn, at 1.7 and 2.6 times the measured."}, "notes": ["BoltzTraP2 interpolated the bands from 760 irreducible k-points. The sums over the Fermi surface are at 300 K, without spin–orbit coupling. The plasma frequency is Drude's, unscreened. All electrons are taken to have one mean free path λ, which isn't calculated. Correlations that make electrons heavier are left out."], "values": {"plasma_frequency_eV": 2.26, "rms_fermi_velocity_1e5_m_per_s": 5.1, "resistivity_times_mean_free_path_1e-16_ohm_m2": 54.7, "lowest_plasma_frequency_eV": 1.08, "highest_plasma_frequency_eV": 3.1, "resistivity_times_mean_free_path_along_best_axis_1e-16_ohm_m2": 32.7, "resistivity_times_mean_free_path_along_worst_axis_1e-16_ohm_m2": 163}, "structure": {"cell": {"a": 11.892, "b": 4.296, "c": 8.694, "beta": 96.11}, "sites": [["Sr", "2a", 0, 0, 0], ["Sr", "4i", 0.3386, 0, 0.3296], ["Zn", "4i", 0.3845, 0, 0.7122], ["Ge", "4i", 0.0608, 0, 0.3885], ["Ge", "4i", 0.2925, 0, 0.9511]], "relaxed_in": "r²SCAN", "starting_structure": "a calculated one from the Alexandria database"}, "ground_state": {"method": "r²SCAN", "program": "dft", "energy_above_hull_meV_per_atom": 0, "magnetic_order": "none"}, "notes_on_the_results": {"notes": ["The plasma frequency is 3.10 eV along b, 2.13 at 19° from a and 1.08 at 19° from the normal to the ab plane, with a root mean square of 2.26. On their own k-mesh, these sums have 0.18 states per eV and atom at the Fermi level.", "The resistivity times λ is 32.7 × 10⁻¹⁶ Ω m² along b, 55.1 at 19° from a and 163 at 19° from the normal to the ab plane, with a harmonic mean of 54.7."]}, "run_times": {"this_property": ["r²SCAN single point with band energies, 5 runs (9 atoms, 225 k-points): from 14 s (bands at 112 k-points) to 26 s (bands at 760 k-points) on 16 vCPUs (AMD EPYC), summing to 1.7 min.", "BoltzTraP2, band interpolation and Boltzmann transport, 3 runs (9 atoms, 4 bands): from 3 s (112 irreducible k-points) to 4 s (760 irreducible k-points) on 4 vCPUs (AMD EPYC), summing to 11 s.", "Together these used 27 vCPU-minutes."]}}